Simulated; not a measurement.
{"formula": "Y6In2ON", "space_group": "Fm-3m", "property": "plasma frequency and Fermi velocity", "method": {"name": "r²SCAN", "program": "The DFT code and BoltzTraP2 26.3.1", "known_error": "In our tests on 28 metals, its plasma frequencies missed the measured ones by 13% in the median and were mostly too high, most of all in the magnets Fe and FeSn, at 1.7 and 2.6 times the measured."}, "notes": ["BoltzTraP2 interpolated the bands from 104 irreducible k-points. The sums over the Fermi surface are at 300 K, without spin–orbit coupling. The plasma frequency is Drude's, unscreened. All electrons are taken to have one mean free path λ, which isn't calculated. Correlations that make electrons heavier are left out."], "structure": {"cell": {"a": 9.579}, "sites": [["Y", "24e", 0.2523, 0, 0], ["In", "8c", 0.25, 0.25, 0.25], ["O", "4a", 0, 0, 0], ["N", "4b", 0.5, 0.5, 0.5]], "relaxed_in": "r²SCAN", "starting_structure": "a calculated one from the Alexandria database"}, "values": {"plasma_frequency_eV": 3.19, "rms_fermi_velocity_1e5_m_per_s": 4.2, "resistivity_times_mean_free_path_1e-16_ohm_m2": 21.4}, "ground_state": {"method": "r²SCAN", "program": "dft", "energy_above_hull_meV_per_atom": 0, "magnetic_order": "none"}, "notes_on_the_results": {"notes": ["On their own k-mesh, these sums have 0.48 states per eV and atom at the Fermi level."]}, "run_times": {"this_property": ["r²SCAN single point with band energies, 2 runs (10 atoms, 6×6×6 k-mesh): 8 s (bands at 20 k-points) and 10 s (bands at 45 k-points) on 4 vCPUs (AMD EPYC).", "r²SCAN single point with band energies, 3 runs (10 atoms, 6×6×6 k-mesh): from 7 s (bands at 104 k-points) to 19 s (bands at 320 k-points) on 16 vCPUs (AMD EPYC), summing to 44 s.", "BoltzTraP2, band interpolation and Boltzmann transport, 3 runs (10 atoms, 5 bands): from 3 s (20 irreducible k-points) to 4 s (104 irreducible k-points) on 4 vCPUs (AMD EPYC), summing to 11 s.", "Together these used 14 vCPU-minutes."]}}